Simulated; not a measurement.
{"formula": "BaCoCr2O8", "space_group": "C2/m", "property": "Bader charges", "method": {"name": "r²SCAN+U (U = 2.3 eV on Co and 1 eV on Cr), with Bader's analysis of the density", "program": "our DFT code", "known_error": "In our tests on over 100 crystals, our DFT code's and VASP's mean charges of an element differed by 0.01 e in the median, and by about 0.3 e at most, in perchlorates, where our DFT code's match a calculation with all the electrons."}, "notes": ["Sites are numbered by element in the order of the structure's list, and are given only where an element's atoms differ by 0.05 e or more.", "A Bader charge is not an oxidation state: in a salt it's usually smaller, and in an alloy it also counts how the atoms share the space.", "Our own script averages the atoms' charges, and gives any maximum of the density on a bond between two like atoms of a non-metal or metalloid to those atoms.", "The remaining notes are on the crystal's structure and ground state.", "In our tests on oxides, the gap in r²SCAN with a U missed measured ones by 0.5 eV on average, and was about as often too wide as too narrow.", "r²SCAN+U can choose the wrong magnetic order, or give one to a crystal that really has none.", "With a U, an order of the d orbitals can distort a crystal far more than it really does."], "caution": "The crystal's structure or ground state is in some doubt; see the notes after the results.", "structure": {"cell": {"a": 9.372, "b": 5.47, "c": 7.195, "beta": 90.48}, "sites": [["Ba", "2a", 0, 0, 0], ["Co", "2c", 0, 0, 0.5], ["Cr", "4i", 0.3352, 0, 0.2502], ["O", "4i", 0.1702, 0, 0.324], ["O", "4i", 0.3311, 0, 0.0237], ["O", "8j", 0.0802, 0.2526, 0.6807]], "relaxed_in": "r²SCAN+U (U = 2.3 eV on Co and 1 eV on Cr)", "starting_structure": "a calculated one from the Alexandria database"}, "values": {"mean_charges_e": {"Ba": 1.7, "Co": 1.56, "Cr": 2.2, "O": -0.96}, "charges_of_unlike_sites_e": {"O1": -0.96, "O2": -0.92, "O3": -0.98}, "mean_basin_volumes_Å3": {"Ba": 23.9, "Co": 8.8, "Cr": 7.2, "O": 16.4}}, "ground_state": {"method": "r²SCAN+U", "program": "our DFT code", "energy_above_hull_meV_per_atom": 13, "magnetic_order": "ferromagnetic", "kind_of_order_is_decided_in_this_method": false}, "notes_on_the_results": {"notes": ["The basins leave out 3% of the cell, where the density is under 0.001 electrons per bohr³.", "The remaining notes are on the crystal's structure and ground state.", "The crystal's structure is within 0.1 Å of space group P-3m1.", "The crystal's relaxation began in space group P-3m1 with 12 atoms in the primitive cell, and didn't keep that symmetry.", "The magnetic order is undecided, since the lowest states are too close to rank with confidence.", "The gap depends on the order: in r²SCAN+U and on the same k-points, another state, with opposed spins and no net moment, has a gap that is 0.08 eV wider."]}, "run_times": {"this_property": ["Our DFT code, r²SCAN+U single point with Bader charges (12 atoms, 240 k-points, spin-polarised): 26 s on 16 vCPUs (AMD EPYC)."]}}